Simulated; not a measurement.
{"material": "amorphous Si₀.₉Ga₀.₁O₁.₆₇N₀.₁₉ on monolayer MoTe₂", "family": "amorphous insulators on monolayer channels", "design": {"channel": "MoTe2", "host": "Si", "guest": "Ga", "share": 0.1, "nitrogen": 0.1}, "what": "one periodic stack of amorphous Si₀.₉Ga₀.₁O₁.₆₇N₀.₁₉ and monolayer MoTe₂, with two interfaces", "formula": "Ga6Mo12H8N12O97Si51Te24", "method": "A stack is periodic, with one perfect trigonal prismatic sheet of 12 formula units between the two faces of a film of the insulator. The film was melted and quenched alone by the learned potential PET-MAD, with every mass set to 25 u, and four hydrogens on each face, which extra anions balance (two H₂O in an oxide). Restraints kept it within 21 Å, the anions apart, and each hydrogen on an anion near its face. That potential, with D3's dispersion, laid the sheet on the film and set the stack's height. Then r²SCAN+rVV10 relaxed its atoms for up to about eight steps at Γ, and r²SCAN at one other k-point lined up the sheet and the film's middle by the potentials at their atoms. The insulator's edges are medians over 6 cells of the glass alone, which PET-MAD quenched and r²SCAN relaxed. They are from PBE0 with 1/ε∞ of exact exchange, in one snapshot of PET-MAD's zero-point and 300 K vibrations. The sheet is cut from the 2H crystal, as r²SCAN+rVV10 relaxes that. Its edges are the free sheet's in HSE06, each moved as spin–orbit coupling moves r²SCAN's. The code is our DFT code, but for the crystal, the spin–orbit shifts and the glass's ε∞, which are VASP's.", "check_against_measurements": {"summary": "This method failed its check, against 20 barriers for holes by photoemission on MoS₂ and WS₂ of one or more layers. A change of insulator was 1.31 eV off (root mean square), where 0.5 was allowed and predicting no change gives 1.28. The values were 1.0 eV off, and the worst, one each of TiO₂ and ZnO, 2.5 eV. Three changes of channel on silica were 0.95 eV off, against 0.57. Six conduction edges by internal photoemission were from 0.4 eV too low to 1.4 eV too high. These figures are from before hydrogen was tethered to the anions in the melt. The channel's gap, which the barrier for electrons subtracts, is unchecked, as are the density, the permittivity and the bonds.", "properties": {}}, "caveats": ["The barriers rest on the dipoles of the film's faces, which the potential and the assumed amount of hydrogen set, and the standard errors leave that out. The potential feels no long-range field, and nothing keeps a film unpolarised. So a stack's barriers are for the film's middle, between faces whose own can differ by 2 eV. An insulator that is grown on a sheet may meet it quite differently, and its screening of the sheet's gap isn't included.", "A stack has a gap if r²SCAN gives it over 0.3 eV at its one k-point. The others are averaged in, and the mean is unsound if they are the majority.", "By our own rule, a cell is partly crystallised if its cations' strongest Bragg peak is over half a perfect crystal's. Glassy ones have 0.15 to 0.4 of it, and some lie between.", "The hybrid's gaps of these glasses can miss those of real films by about 2 eV either way. Silica's is 9.9 eV against a measured 8.9 (Afanas'ev and Stesmans, 2000).", "The quick quench leaves defects in some films, such as molecules of water, or silicon with under four anions."], "against_photoemission": "This very pair wasn't compared. In the check's SiO₂ on multilayer MoTe₂, the insulator's conduction edge over the channel's valence edge is 0.28 eV below one group's measured value. Nitrogen moves the valence edge, and this design may miss by another amount.", "this_stack": {"electron_barrier_ev": 2.419, "hole_barrier_ev": 4.376, "r2scan_gap_at_one_k_point_ev": 0.752}, "mean_of_all_stacks": {"electron_barrier_ev": 2.144, "hole_barrier_ev": 4.65, "percent_with_a_gap": 75.0}, "partly_crystallised": false, "strongest_bragg_peak_of_the_cations": 0.201, "closest_pair_across_without_hydrogen": {"atoms": "Te–O", "angstrom": 3.12}, "hydrogens_on_no_anion": 0, "oxygens_with_two_or_more_hydrogens": 0, "silicons_with_under_four_anions": 1, "quench_ps": 13.8, "structure_from_learned_potential": {"lattice_angstrom": [[12.271, 0.0, 0.0], [-6.135, 10.627, 0.0], [0.0, 0.0, 28.063]], "sites_fractional": [["Mo", 0.1556, 0.6714, 0.0656], ["Te", 0.8216, 0.338, 0.0021], ["Te", 0.8223, 0.3386, 0.1303], ["Mo", 0.3226, 0.0054, 0.0651], ["Te", 0.989, 0.6714, 0.0017], ["Te", 0.9897, 0.6722, 0.1296], ["Mo", 0.1562, 0.1718, 0.0655], ["Te", 0.8225, 0.8382, 0.0022], ["Te", 0.8236, 0.8388, 0.1299], ["Mo", 0.3236, 0.5052, 0.0658], ["Te", 0.9881, 0.1708, 0.0017], ["Te", 0.9893, 0.1709, 0.1296], ["Mo", 0.4887, 0.8377, 0.0664], ["Te", 0.1544, 0.5027, 0.0026], ["Te", 0.1564, 0.5043, 0.1292], ["Mo", 0.4891, 0.3388, 0.0655], ["Te", 0.1559, 0.0051, 0.0012], ["Te", 0.1571, 0.006, 0.1295], ["Mo", 0.656, 0.6723, 0.0665], ["Te", 0.3225, 0.3384, 0.0014], ["Te", 0.3227, 0.338, 0.1296], ["Mo", 0.8219, 0.0048, 0.0662], ["Te", 0.4901, 0.6721, 0.0021], ["Te", 0.4889, 0.6714, 0.1304], ["Mo", 0.6555, 0.1726, 0.0665], ["Te", 0.3229, 0.8374, 0.0016], ["Te", 0.3215, 0.839, 0.1292], ["Mo", 0.8223, 0.5052, 0.066], ["Te", 0.49, 0.1721, 0.0015], ["Te", 0.4881, 0.1725, 0.1293], ["Mo", 0.9902, 0.839, 0.0658], ["Te", 0.6556, 0.5061, 0.0024], ["Te", 0.6553, 0.5047, 0.1301], ["Mo", 0.9877, 0.3372, 0.0662], ["Te", 0.6544, 0.0058, 0.0032], ["Te", 0.6551, 0.0048, 0.1303], ["Si", 0.0057, 0.8175, 0.6795], ["O", 0.1049, 0.3707, 0.5909], ["Si", 0.2005, 0.5212, 0.3603], ["O", 0.6991, 0.5838, 0.7301], ["Si", 0.181, 0.3258, 0.3422], ["Si", 0.9705, 0.0524, 0.5915], ["O", 0.3183, 0.0589, 0.59], ["Si", 0.8521, 0.832, 0.3275], ["O", 0.0135, 0.8611, 0.4262], ["Si", 0.1352, 0.9038, 0.3112], ["O", 0.2482, 0.7805, 0.8726], ["O", 0.4187, 0.9445, 0.322], ["O", 0.5252, 0.8141, 0.4117], ["Ga", 0.1902, 0.8083, 0.5178], ["O", 0.5804, 0.0333, 0.8691], ["Si", 0.2381, 0.246, 0.8252], ["O", 0.0444, 0.7983, 0.7332], ["Si", 0.988, 0.1025, 0.7935], ["O", 0.7462, 0.5225, 0.8872], ["Si", 0.3145, 0.1788, 0.3311], ["O", 0.3463, 0.374, 0.846], ["O", 0.697, 0.907, 0.6782], ["O", 0.8141, 0.7998, 0.8607], ["O", 0.8267, 0.8562, 0.3834], ["O", 0.6712, 0.2858, 0.8588], ["O", 0.61, 0.261, 0.6271], ["O", 0.9014, 0.3349, 0.7498], ["Si", 0.626, 0.9864, 0.6781], ["O", 0.5565, 0.5947, 0.8484], ["Si", 0.0381, 0.4363, 0.7276], ["Ga", 0.4241, 0.2837, 0.7274], ["O", 0.0704, 0.2154, 0.3103], ["O", 0.0188, 0.4792, 0.4431], ["Si", 0.0841, 0.4848, 0.576], ["Si", 0.6595, 0.4529, 0.7579], ["Si", 0.2843, 0.626, 0.5075], ["O", 0.9615, 0.6343, 0.3963], ["O", 0.9456, 0.0155, 0.4646], ["Si", 0.6993, 0.1703, 0.855], ["O", 0.1581, 0.4701, 0.7624], ["N", 0.8278, 0.9264, 0.5985], ["O", 0.0134, 0.153, 0.6362], ["Si", 0.0965, 0.3911, 0.447], ["N", 0.4494, 0.342, 0.6624], ["O", 0.9147, 0.4555, 0.863], ["O", 0.5655, 0.0053, 0.4699], ["Si", 0.3198, 0.701, 0.8646], ["Si", 0.9634, 0.505, 0.3911], ["N", 0.1329, 0.5948, 0.2462], ["Si", 0.59, 0.143, 0.5984], ["O", 0.2556, 0.5695, 0.8935], ["O", 0.0366, 0.0654, 0.3799], ["O", 0.4217, 0.2558, 0.2903], ["O", 0.1737, 0.2049, 0.4955], ["Si", 0.5945, 0.5946, 0.3156], ["O", 0.8167, 0.2069, 0.8914], ["O", 0.3933, 0.8206, 0.2429], ["O", 0.0769, 0.5396, 0.3533], ["O", 0.3003, 0.2916, 0.579], ["O", 0.4215, 0.5221, 0.6083], ["O", 0.001, 0.7028, 0.6488], ["Ga", 0.4328, 0.8764, 0.4409], ["Si", 0.5904, 0.9064, 0.8705], ["O", 0.2602, 0.8062, 0.7405], ["O", 0.7362, 0.1565, 0.8014], ["O", 0.5556, 0.7795, 0.5873], ["O", 0.9106, 0.9669, 0.2993], ["O", 0.9051, 0.0387, 0.8407], ["O", 0.211, 0.8703, 0.2721], ["Si", 0.4867, 0.5679, 0.4961], ["Si", 0.0266, 0.7811, 0.3831], ["O", 0.3074, 0.9696, 0.5009], ["Si", 0.3377, 0.7813, 0.6986], ["O", 0.2117, 0.6091, 0.5574], ["O", 0.3211, 0.6269, 0.3881], ["N", 0.1717, 0.0577, 0.307], ["O", 0.423, 0.6515, 0.5109], ["O", 0.6201, 0.0474, 0.6244], ["N", 0.9788, 0.806, 0.328], ["O", 0.3517, 0.6623, 0.7159], ["Si", 0.1779, 0.0382, 0.8039], ["Ga", 0.7112, 0.638, 0.8683], ["O", 0.7635, 0.4775, 0.7979], ["O", 0.7708, 0.2365, 0.4818], ["O", 0.1106, 0.2407, 0.8073], ["O", 0.5894, 0.6086, 0.5392], ["O", 0.2373, 0.3442, 0.6605], ["Ga", 0.6907, 0.9162, 0.5527], ["O", 0.206, 0.4904, 0.4807], ["O", 0.0491, 0.014, 0.778], ["N", 0.0552, 0.5816, 0.7148], ["O", 0.1762, 0.8596, 0.3638], ["O", 0.0786, 0.6843, 0.8053], ["O", 0.2941, 0.7519, 0.4834], ["Si", 0.9629, 0.529, 0.4936], ["O", 0.3904, 0.4186, 0.4978], ["Si", 0.0966, 0.3033, 0.6424], ["N", 0.1396, 0.381, 0.3916], ["Si", 0.0866, 0.6395, 0.657], ["O", 0.043, 0.799, 0.8815], ["N", 0.0303, 0.5438, 0.2488], ["O", 0.3848, 0.208, 0.5125], ["O", 0.0849, 0.0245, 0.5781], ["O", 0.8183, 0.4701, 0.4766], ["Si", 0.9509, 0.9504, 0.416], ["Si", 0.7759, 0.4353, 0.8522], ["N", 0.6012, 0.324, 0.7223], ["O", 0.0429, 0.6761, 0.4947], ["Si", 0.5447, 0.3958, 0.2841], ["O", 0.46, 0.7873, 0.8859], ["Si", 0.31, 0.2826, 0.5217], ["O", 0.5176, 0.6395, 0.3483], ["O", 0.0422, 0.36, 0.6812], ["Si", 0.7337, 0.6321, 0.674], ["Si", 0.4735, 0.671, 0.3986], ["O", 0.1947, 0.1157, 0.8541], ["O", 0.7288, 0.7198, 0.3037], ["Si", 0.1641, 0.9623, 0.5995], ["O", 0.2903, 0.1841, 0.7784], ["O", 0.5224, 0.4144, 0.7855], ["O", 0.4765, 0.9035, 0.6909], ["O", 0.5986, 0.2442, 0.4499], ["O", 0.3638, 0.1186, 0.3691], ["Ga", 0.3563, 0.9739, 0.3875], ["O", 0.1247, 0.9439, 0.6563], ["O", 0.5225, 0.5136, 0.2669], ["Si", 0.3623, 0.9218, 0.266], ["O", 0.6099, 0.4743, 0.3346], ["O", 0.5112, 0.5988, 0.4389], ["Si", 0.3803, 0.0874, 0.5363], ["O", 0.6332, 0.3682, 0.2495], ["O", 0.0327, 0.5258, 0.6203], ["Si", 0.5997, 0.3616, 0.6632], ["O", 0.3272, 0.6761, 0.8086], ["O", 0.905, 0.1214, 0.754], ["N", 0.6524, 0.6796, 0.6396], ["Si", 0.7512, 0.3357, 0.4473], ["Si", 0.4597, 0.4861, 0.8147], ["Si", 0.8119, 0.1822, 0.7522], ["O", 0.3928, 0.5208, 0.7732], ["O", 0.4327, 0.0513, 0.237], ["Si", 0.3575, 0.3781, 0.6265], ["Si", 0.7617, 0.8386, 0.647], ["Si", 0.1413, 0.7949, 0.845], ["Si", 0.304, 0.5821, 0.7646], ["Si", 0.0434, 0.075, 0.3217], ["O", 0.6561, 0.8823, 0.8229], ["O", 0.2843, 0.2846, 0.3529], ["O", 0.7164, 0.5005, 0.6496], ["O", 0.8228, 0.3814, 0.3938], ["Si", 0.0228, 0.1484, 0.4938], ["O", 0.2322, 0.4615, 0.3138], ["Si", 0.6164, 0.1432, 0.4871], ["O", 0.9632, 0.129, 0.5455], ["O", 0.0037, 0.2564, 0.468], ["O", 0.2036, 0.9267, 0.8136], ["O", 0.7079, 0.1115, 0.7106], ["N", 0.857, 0.7912, 0.678], ["O", 0.9797, 0.447, 0.5342], ["Si", 0.108, 0.7155, 0.7494], ["O", 0.1342, 0.8333, 0.5738], ["Si", 0.7805, 0.9093, 0.8553], ["Si", 0.553, 0.6479, 0.5927], ["N", 0.5424, 0.1309, 0.5428], ["O", 0.7139, 0.9306, 0.9034], ["O", 0.2403, 0.7361, 0.653], ["H", 0.4451, 0.1295, 0.2504], ["H", 0.3254, 0.7363, 0.2372], ["H", 0.694, 0.4375, 0.2304], ["H", 0.4781, 0.9157, 0.3277], ["H", 0.9112, 0.3838, 0.8792], ["H", 0.8242, 0.1391, 0.9054], ["H", 0.0265, 0.754, 0.9115], ["H", 0.1651, 0.5238, 0.8955]]}, "structure_after_r2scan": {"lattice_angstrom": [[12.271, 0.0, 0.0], [-6.135, 10.627, 0.0], [0.0, 0.0, 28.063]], "sites_fractional": [["Mo", 0.0997, 0.6557, 0.0689], ["Te", 0.7642, 0.3214, 0.0046], ["Te", 0.7667, 0.3216, 0.1337], ["Mo", 0.2665, 0.9886, 0.0694], ["Te", 0.9313, 0.6541, 0.0058], ["Te", 0.9325, 0.6555, 0.1329], ["Mo", 0.1002, 0.156, 0.0686], ["Te", 0.767, 0.8209, 0.005], ["Te", 0.767, 0.8228, 0.134], ["Mo", 0.2685, 0.4882, 0.0685], ["Te", 0.9322, 0.1538, 0.0043], ["Te", 0.933, 0.1549, 0.1327], ["Mo", 0.4311, 0.8203, 0.0698], ["Te", 0.099, 0.4878, 0.0052], ["Te", 0.1004, 0.4872, 0.1316], ["Mo", 0.4312, 0.3209, 0.0688], ["Te", 0.0996, 0.9877, 0.0047], ["Te", 0.0997, 0.9897, 0.1331], ["Mo", 0.6011, 0.6569, 0.0699], ["Te", 0.2664, 0.3217, 0.0037], ["Te", 0.2659, 0.3217, 0.133], ["Mo", 0.7669, 0.9872, 0.0688], ["Te", 0.4361, 0.6571, 0.0054], ["Te", 0.4324, 0.6541, 0.1337], ["Mo", 0.5988, 0.1574, 0.0698], ["Te", 0.2665, 0.8222, 0.0049], ["Te", 0.2646, 0.8208, 0.1334], ["Mo", 0.7655, 0.4868, 0.0694], ["Te", 0.4323, 0.1548, 0.0048], ["Te", 0.4318, 0.1563, 0.1335], ["Mo", 0.9324, 0.8224, 0.0694], ["Te", 0.5996, 0.4895, 0.0052], ["Te", 0.5987, 0.4877, 0.133], ["Mo", 0.9305, 0.3198, 0.0685], ["Te", 0.5975, 0.9895, 0.0067], ["Te", 0.6006, 0.9886, 0.1328], ["Si", 0.024, 0.8284, 0.68], ["O", 0.1391, 0.3963, 0.5892], ["Si", 0.2069, 0.5249, 0.356], ["O", 0.7063, 0.5908, 0.7185], ["Si", 0.1921, 0.3297, 0.3411], ["Si", 0.0066, 0.0814, 0.5922], ["O", 0.3304, 0.0698, 0.5878], ["Si", 0.8617, 0.8376, 0.3283], ["O", 0.0181, 0.8643, 0.428], ["Si", 0.145, 0.91, 0.3129], ["O", 0.2126, 0.7216, 0.8796], ["O", 0.4151, 0.9143, 0.3272], ["O", 0.5252, 0.833, 0.4003], ["Ga", 0.2085, 0.8156, 0.5187], ["O", 0.585, 0.0525, 0.8699], ["Si", 0.2501, 0.2286, 0.8378], ["O", 0.0578, 0.8046, 0.7339], ["Si", 0.9955, 0.1004, 0.8109], ["O", 0.7633, 0.5423, 0.8742], ["Si", 0.3255, 0.1855, 0.3256], ["O", 0.3718, 0.3599, 0.8493], ["O", 0.6922, 0.8949, 0.6734], ["O", 0.8066, 0.8096, 0.8712], ["O", 0.8345, 0.8623, 0.384], ["O", 0.6782, 0.3012, 0.8531], ["O", 0.6879, 0.2838, 0.6176], ["O", 0.9176, 0.3227, 0.7412], ["Si", 0.626, 0.9789, 0.6837], ["O", 0.5534, 0.5946, 0.8435], ["Si", 0.0554, 0.4387, 0.7276], ["Ga", 0.4259, 0.239, 0.6944], ["O", 0.0792, 0.2192, 0.3101], ["O", 0.0358, 0.4891, 0.4414], ["Si", 0.1081, 0.5029, 0.5751], ["Si", 0.6655, 0.4544, 0.7452], ["Si", 0.303, 0.6354, 0.504], ["O", 0.9749, 0.6405, 0.3965], ["O", 0.9567, 0.025, 0.4649], ["Si", 0.7069, 0.1866, 0.8547], ["O", 0.1553, 0.469, 0.7707], ["N", 0.8566, 0.971, 0.6026], ["O", 0.0688, 0.186, 0.6345], ["Si", 0.1112, 0.3994, 0.4453], ["N", 0.507, 0.3605, 0.6282], ["O", 0.9205, 0.4654, 0.8546], ["O", 0.5893, 0.0132, 0.4698], ["Si", 0.3211, 0.6862, 0.8706], ["Si", 0.9747, 0.5103, 0.3904], ["N", 0.0437, 0.5576, 0.246], ["Si", 0.6457, 0.1482, 0.5944], ["O", 0.2888, 0.5622, 0.9018], ["O", 0.0458, 0.0686, 0.3799], ["O", 0.4252, 0.2695, 0.284], ["O", 0.1943, 0.2202, 0.4841], ["Si", 0.6005, 0.605, 0.3114], ["O", 0.822, 0.2275, 0.8935], ["O", 0.3527, 0.7549, 0.259], ["O", 0.0814, 0.5401, 0.3501], ["O", 0.3156, 0.3193, 0.5653], ["O", 0.4626, 0.5516, 0.5906], ["O", 0.0212, 0.7134, 0.6502], ["Ga", 0.4486, 0.8935, 0.4423], ["Si", 0.585, 0.921, 0.875], ["O", 0.2629, 0.7959, 0.7492], ["O", 0.7547, 0.1692, 0.8037], ["O", 0.6044, 0.8126, 0.5691], ["O", 0.919, 0.9712, 0.2995], ["O", 0.9004, 0.055, 0.8571], ["O", 0.2202, 0.8732, 0.2753], ["Si", 0.5086, 0.5805, 0.4856], ["Si", 0.0357, 0.7875, 0.3851], ["O", 0.3292, 0.9737, 0.501], ["Si", 0.3434, 0.7738, 0.7079], ["O", 0.2323, 0.6289, 0.5535], ["O", 0.3259, 0.6373, 0.3818], ["N", 0.179, 0.062, 0.3059], ["O", 0.4389, 0.6543, 0.5058], ["O", 0.596, 0.0391, 0.6367], ["N", 0.9891, 0.8129, 0.3299], ["O", 0.3508, 0.6495, 0.7225], ["Si", 0.1673, 0.018, 0.8284], ["Ga", 0.7095, 0.6469, 0.8613], ["O", 0.778, 0.4794, 0.784], ["O", 0.7857, 0.2446, 0.4827], ["O", 0.1236, 0.2345, 0.8221], ["O", 0.626, 0.6334, 0.5226], ["O", 0.2994, 0.3832, 0.6495], ["Ga", 0.724, 0.9834, 0.5679], ["O", 0.2212, 0.4969, 0.479], ["O", 0.0322, 0.9894, 0.8049], ["N", 0.0619, 0.5806, 0.7159], ["O", 0.1864, 0.8713, 0.3669], ["O", 0.0637, 0.6738, 0.8065], ["O", 0.3123, 0.7601, 0.4786], ["Si", 0.9801, 0.5389, 0.4931], ["O", 0.4228, 0.4287, 0.4837], ["Si", 0.1536, 0.3375, 0.6402], ["N", 0.1537, 0.3898, 0.3896], ["Si", 0.1014, 0.6455, 0.6597], ["O", 0.0111, 0.7447, 0.8918], ["N", 0.9417, 0.5171, 0.2496], ["O", 0.3942, 0.2076, 0.5061], ["O", 0.0996, 0.0289, 0.5758], ["O", 0.8355, 0.4781, 0.476], ["Si", 0.9589, 0.956, 0.4168], ["Si", 0.7839, 0.4473, 0.8397], ["N", 0.6243, 0.3405, 0.7053], ["O", 0.0626, 0.686, 0.4928], ["Si", 0.5533, 0.4055, 0.2819], ["O", 0.4501, 0.8072, 0.8891], ["Si", 0.3326, 0.2958, 0.5107], ["O", 0.522, 0.6577, 0.3388], ["O", 0.1017, 0.3905, 0.6818], ["Si", 0.7575, 0.6433, 0.6642], ["Si", 0.4799, 0.6887, 0.3899], ["O", 0.1924, 0.1098, 0.8766], ["O", 0.7404, 0.7256, 0.3035], ["Si", 0.181, 0.9705, 0.5991], ["O", 0.2736, 0.1413, 0.7983], ["O", 0.55, 0.4258, 0.7827], ["O", 0.4847, 0.8912, 0.7048], ["O", 0.6135, 0.2489, 0.449], ["O", 0.3855, 0.1231, 0.3583], ["Ga", 0.369, 0.984, 0.3867], ["O", 0.1413, 0.953, 0.6553], ["O", 0.5391, 0.526, 0.2615], ["Si", 0.3592, 0.8855, 0.2714], ["O", 0.6054, 0.4821, 0.3338], ["O", 0.5247, 0.6215, 0.4289], ["Si", 0.3998, 0.0974, 0.536], ["O", 0.6497, 0.3755, 0.2538], ["O", 0.0544, 0.5408, 0.6191], ["Si", 0.6464, 0.3802, 0.6465], ["O", 0.339, 0.6638, 0.8155], ["O", 0.9205, 0.1161, 0.7665], ["N", 0.6922, 0.7018, 0.6245], ["Si", 0.7655, 0.3416, 0.4479], ["Si", 0.4676, 0.4699, 0.8122], ["Si", 0.8297, 0.1764, 0.756], ["O", 0.3797, 0.4915, 0.7753], ["O", 0.4517, 0.9987, 0.2372], ["Si", 0.4086, 0.4062, 0.6097], ["Si", 0.786, 0.8561, 0.644], ["Si", 0.1156, 0.7558, 0.8546], ["Si", 0.3056, 0.5677, 0.7712], ["Si", 0.0519, 0.0792, 0.3217], ["O", 0.6577, 0.8947, 0.8304], ["O", 0.2936, 0.2859, 0.3519], ["O", 0.7648, 0.5268, 0.6388], ["O", 0.8354, 0.3864, 0.394], ["Si", 0.0441, 0.1624, 0.4909], ["O", 0.2403, 0.4625, 0.3109], ["Si", 0.63, 0.1499, 0.4891], ["O", 0.9989, 0.1536, 0.5443], ["O", 0.0151, 0.2644, 0.465], ["O", 0.1878, 0.9023, 0.8375], ["O", 0.7244, 0.0948, 0.7166], ["N", 0.8772, 0.8061, 0.6747], ["O", 0.0021, 0.4594, 0.5329], ["Si", 0.1087, 0.712, 0.7526], ["O", 0.1509, 0.84, 0.5738], ["Si", 0.7751, 0.9204, 0.8669], ["Si", 0.5964, 0.6771, 0.577], ["N", 0.555, 0.1382, 0.5417], ["O", 0.6978, 0.9366, 0.9124], ["O", 0.2562, 0.7403, 0.6593], ["H", 0.4532, 0.0779, 0.2353], ["H", 0.3163, 0.7116, 0.2293], ["H", 0.7351, 0.4402, 0.2478], ["H", 0.4645, 0.8776, 0.3393], ["H", 0.9162, 0.3947, 0.8718], ["H", 0.8655, 0.1799, 0.8907], ["H", 0.9454, 0.6629, 0.9021], ["H", 0.2026, 0.5123, 0.9119]]}, "definitions": "The barrier for holes is the channel's valence edge less the insulator's, and that for electrons is the insulator's conduction edge less the channel's. By our own rule, the glass's valence edge passes over one filled level for every 20 anions, which in oxides usually puts it 0.2 to 0.7 eV under the highest, and with nitrogen can put it further. Its conduction edge passes over up to as many empty levels that are spread over fewer than ten atoms.", "run_times": ["r²SCAN and HSE06 on the channel in our DFT code, 2 runs (3 to 12 atoms): 17 to 235 s each on 16 vCPUs (AMD EPYC, Intel Xeon).", "melt, quench and vibrations of the glass with PET-MAD, 6 runs (117 atoms): 2,548 to 3,934 s each on 4 vCPUs (AMD EPYC).", "r²SCAN relaxation of the glass in our DFT code, 6 runs (117 atoms): 154 to 211 s each on 16 vCPUs (AMD EPYC).", "levels of the glass in our DFT code, once with HSE06 and twice with dielectric-dependent PBE0, 6 runs (117 atoms): 202 to 371 s each on 16 vCPUs (AMD EPYC).", "melt and quench of the film with PET-MAD, 16 runs (174 atoms): 1,606 to 3,369 s each on 4 vCPUs (AMD EPYC, Intel Xeon).", "relaxation of the sheet on the film with PET-MAD and D3, 16 runs (210 atoms): 471 to 1,171 s each on 4 vCPUs (AMD EPYC, Intel Xeon).", "r²SCAN+rVV10 relaxation of the stack in our DFT code, 16 runs (210 atoms): 83 to 332 s each on 16 vCPUs (AMD EPYC)."]}